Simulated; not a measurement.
{"formula": "MnV2O4", "space_group": "Fd-3m", "property": "relaxed structure and ground state", "method": {"name": "PBE", "program": "dft", "in_general": "The crystal is relaxed with density functional theory in a plane-wave PAW code, using PBE, a GGA functional, with spin. DFT starts from a learned potential's guess (PET-MAD or PET-OMat) where that lies near the starting structure, and from the starting structure too where the guess goes far. A few collinear magnetic orders are tried wherever a moment survives, and the relaxation keeps the starting symmetry unless such an order lowers it. All this is at 0 K, for perfectly ordered crystals, without zero-point energy, spin–orbit coupling, a Hubbard U or long-range dispersion forces.", "caveats": ["The ground state's runs didn't search the filling of the open d or f shell, so a state of lower energy, perhaps with a gap, may have been missed."]}, "structure": {"origin_choice": 2, "cell": {"a": 8.479}, "sites": [["Mn", "8a", 0.125, 0.125, 0.125], ["V", "16d", 0.5, 0.5, 0.5], ["O", "32e", 0.2613, 0.2613, 0.2613]], "relaxed_in": "PBE", "starting_structure": "a measured one from the Crystallography Open Database", "before_relaxation": {"space_group": "Fd-3m", "origin_choice": 2, "cell": {"a": 8.52}, "sites": [["Mn", "8a", 0.125, 0.125, 0.125], ["V", "16d", 0.5, 0.5, 0.5], ["O", "32e", 0.2633, 0.2633, 0.2633]]}}, "values": {"volume_Å3_per_atom": 10.88, "density_g_per_cm3": 4.81, "formation_energy_eV_per_atom": -2.024, "band_gap_eV": 0.0, "magnetic_order": "ferrimagnetic", "net_spin_moment_μB_per_formula_unit": 1.0, "largest_atomic_spin_moment_μB": 3.7}, "measured": ["Measured at an unlisted temperature: a = 8.520 Å (Comptes Rendus Hebdomadaires des Seances de l'Academie des Sciences 255, 2244, 1962; COD 9014940). The relaxed volume is 1.4% smaller. In the measured cell, the relaxed fractional coordinates put every atom within 0.03 Å of its measured place."], "notes_on_the_results": {"notes": ["Relaxed MnV₂O₄: space group Fd-3m, 14 atoms in the primitive cell, 10.88 Å³ per atom, 4.81 g/cm³", "Neighbours: Mn has 4 O at 2.00 Å [MnO₄ tetrahedron]. V has 6 O at 2.03 Å [VO₆ octahedron, angles 84 to 96°]. O has 1 Mn at 2.00 Å and 3 V at 2.03 Å. The shortest V–V distance is 3.00 Å, Mn–V 3.52 Å and Mn–Mn 3.67 Å.", "Formation energy: −2.024 eV per atom, from α-Mn (space group I-43m, taken as ferrimagnetic, unlike the real metal), bcc V (space group Im-3m) and O₂ molecules.", "Magnetism: undecided, since the lowest states are too close to rank with confidence. One has opposed spins and no net moment, and the results here are for another, which is ferrimagnetic, with a net moment of 1.00 μB per formula unit (μ₀M = 0.153 T). Spins are parallel out to 3.00 Å, and opposed in all of the Mn–V pairs at 3.52 Å and in none of the Mn–Mn pairs at 3.67 Å. The moments within atomic spheres, whose radii are about 0.4 of each atom's shortest bond and so grow with it, are Mn 3.70, V −1.38 μB.", "This is the lowest state found from 12 collinear starts. On the structure relaxed from parallel spins, rougher runs with fewer k-points give the states these energies in meV per Mn or V atom, by the share of pairs that are opposed: this order (none of V–V at 3.02 Å, all of Mn–V at 3.54 Å and none of Mn–Mn at 3.69 Å), −101; half of V–V at 3.02 Å, 3/4 of Mn–V at 3.54 Å and none of Mn–Mn at 3.69 Å, −86; 2/3 of V–V at 3.02 Å, half of Mn–V at 3.54 Å and none of Mn–Mn at 3.69 Å, −77; parallel, 0. With each relaxed and with the full k-points, this state lies 106 meV per Mn or V atom below parallel spins. Started afresh on this state's own structure, with no atom moved, parallel spins lie 109 meV per Mn or V atom above it. The list leaves out further states, from −75 up.", "Band gap (PBE): none, so it is a metal. The spin polarisation at the Fermi level, averaged over about 0.1 eV, is 99%, in favour of the minority spin."]}, "run_times": {"this_calculation": ["PBE single point, 19 runs (spin-polarised): from 4 s (14 atoms, 4×4×4 k-mesh) to 26 s (28 atoms, 64 k-points, light settings) on 4 vCPUs, summing to 2.7 min.", "PBE single point, 4 runs (spin-polarised): from 9 s (14 atoms, 9×9×9 k-mesh) to 28 s (28 atoms, 64 k-points, light settings) on 16 vCPUs, summing to 68 s.", "PBE relaxation, 2 runs (14 atoms, 6×6×6 k-mesh, spin-polarised): 7 s (4 steps) and 10 s (6 steps) on 4 vCPUs (AMD EPYC).", "PBE relaxation, 2 runs (14 atoms, 6×6×6 k-mesh, spin-polarised): 9 s (6 steps) and 44 s (10 steps) on 16 vCPUs.", "PBE single point with band energies (14 atoms, 9×9×9 k-mesh, bands at 68 k-points, spin-polarised): 9 s on 16 vCPUs (Intel Xeon).", "PBE single point with band energies (14 atoms, 9×9×9 k-mesh, bands at 2 k-points, spin-polarised): 15 s on 4 vCPUs (Intel Xeon).", "Together these used 48 vCPU-minutes."]}}